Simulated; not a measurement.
{"title": "A matched pair for the selective deposition of Ru: Ru(EtCp)₂, with hexyne as the inhibitor, on W(110) and on SiOCH", "precursor": "Ru(EtCp)₂ [bis(ethylcyclopentadienyl)ruthenium]", "inhibitor": "hexyne [3-hexyne]", "co-reactant": "H₂ [hydrogen]", "series": ["Selective deposition: Ru(EtCp)₂ [bis(ethylcyclopentadienyl)ruthenium], after hexyne [3-hexyne], on two surfaces. The first is each member in turn, and the second is methylated amorphous SiO₂ (a model of SiOCH), with 2.8 Si–CH₃ and 1.4 OH per nm²", "Selective deposition: Ru(EtCp)₂ [bis(ethylcyclopentadienyl)ruthenium], after each inhibitor, on two surfaces. The first is bare W(110), and the second is methylated amorphous SiO₂ (a model of SiOCH), with 2.8 Si–CH₃ and 1.4 OH per nm²"], "method": "Plane-wave PAW DFT, on periodic slabs. Learned potentials quenched any glass and proposed the poses and paths, and r²SCAN+rVV10 refined the lowest, so it gives the structures, bond lengths and charges. The other functionals' energies are single points on those structures, with hybrids only where the slab has a gap. A lower pose or path may exist, and only a few sorts of first reaction were searched. On a layer those were up to three sorts at what is left of the surface, and one attack on the inhibitor.", "known_errors": "Such calculations failed our test of whether they predict a measured selectivity. A kinetic rule, which we fixed beforehand, turned their energies into a call of growth on one surface, on the other, or with no selectivity. It was right for 22 of 50 published cases (44%), where always saying “no selectivity” is right for 25. Of the 25 selective cases it got 6 and had 3 backwards, and it called 9 of the other 25 selective. Where all the functionals agreed it was right for 19 of 38. On 24 further cases it got 11, as does that same guess. This tests the slabs, the energies and that rule together, and says nothing of any one energy's accuracy. The simpler comparisons of rates that are given here weren't tested themselves, and neither they nor the methods' agreement should be read as a forecast of whether or where a film grows. Each surface is one small, ideal patch, which is taken to stay as it is. A rate is that of the most reactive site that was found, however scarce, so a face with few such sites can seem as reactive as one with many. Steps, grain boundaries, dirt, later reactions, the precursor's decomposition in the gas and the growth of nuclei are left out, so a ratio of first steps' rates isn't a film's selectivity. This method's transition states missed our check against measurements: r²SCAN+rVV10 put 18 of 19, mostly of small molecules on silicon and metals, lower against the gas than experiments do, and was off by 0.38 eV on average (76% of their mean size, or 3.7 decades in a rate at 250 °C), and rev-vdW-DF2 by 0.30 eV (59%). A second check judged r²SCAN+rVV10's mean errors by pass marks that we fixed beforehand. Its measurements are mostly of small molecules, and its desorptions mostly of weakly bound ones, near 200 K. The 55 free-energy barriers to desorption from metals were 22% off, mostly too high, which passes, but is no better than guessing one value for all (rev-vdW-DF2 was 30% off, mostly too low, and misses). Without Au and Ag r²SCAN+rVV10's error is 32%, which would miss. The 31 on bare oxides and graphite were 18% off, which passes (rev-vdW-DF2 was 29% off, and misses). The 20 prefactors of desorption were 1.5 decades off, mostly too high, which only just passes, but is no better than guessing one value for all. The 16 free-energy barriers to a first reaction on metals were 26% off, mostly too low, which misses (rev-vdW-DF2 was 26% off, mostly too low, and misses). The 14 free-energy barriers to a layer's decomposition on metals were 51% off, mostly too high, which misses, and is no better than guessing one value for all (rev-vdW-DF2 was 50% off, and misses). The worst was four times too high, in a perfect layer that left its fragments no free site, and 3 more layers gave no value. The 10 chances that a precursor reacts at a collision were 4.2 decades off, too high in 8, which misses, and is no better than guessing one value for all (rev-vdW-DF2 was 4.0 decades off, too high in 8, and misses). About half of those references are our estimates from the dose that saturates a face, whereas the calculation is for its best site. The 12 chances that H₂ or CH₄ reacts at a collision with a metal were 1.6 decades off, too high in 12, which passes (rev-vdW-DF2 was 1.0 decades off, too high in 10, and passes). The 43 full layers' densities were 27% off, which misses. On metals the outcome was right for 42 of 43 molecules that react on heating, and 18 of 27 that leave whole, which misses. Another 5 of its slowest cases hadn't ended. No rate was checked for a precursor of Mo, Ru or Hf, on a native oxide, or for any precursor on a layer. The SiOCH slab may not be in its lowest form. ", "definitions": "Energies are electronic ones, in eV, with no zero-point term. A binding energy, a top and a reaction energy count from the surface and the molecule apart, and are negative where they lie lower. A reaction's top is its highest saddle, or what stands in for one, and its products may lie higher still. Its barrier is that top above the whole molecule's bound state, as it's given. No barrier was searched between that state and the gas or a path's start, so the desorption barrier is taken as the binding's size. A reaction's values are those of the site where its path was followed, and its product may lie lower at another. A table of the fastest reaction's rates takes each method's own fastest at each temperature. But on a layer each reaction's way in from the gas was followed too, and gives the top where it's the harder step. A layer's loss counts from the intact layer, with any co-reactant apart. It's that of one of the better-held molecules, so a weaker one may go sooner, and the last ones later. A method that has no value for it is given r²SCAN+rVV10's in the fates. Those and the uptakes are a freshly dosed layer's, before any co-reactant. A star marks what is bound to the surface, and ·H a molecule or ligand that has taken up a hydrogen.", "rates": {"about": "Rates are by transition-state theory, from each named method's energies on r²SCAN+rVV10's structures, with a value for each temperature. The spread is the range of the methods' logarithms. rev-vdW-DF2 and optB88-vdW are close kin, so their agreement shows little. Gases are ideal, with their translation, rigid rotation, symmetry number and spin. Calculated vibrations are r²SCAN+rVV10's harmonic ones, of the whole molecule and of the surface's light atoms that it engages. A small imaginary one counts as real, and any under 50 cm⁻¹ is raised to that. Estimated vibrations come from a rule of ours, which turns a gas's rigid motions into soft vibrations and is fitted to calculated ones, so their prefactors are only typical ones. On 919 calculated states, most of them outside that fit, it misses the free energy's thermal part by 12% on average (about 13-fold in a rate at 280 °C), and by far more with bulky ligands, so it's shifted to match a like calculated state where there is one. For a bulky precursor that is bonded or reacting on an insulator's layer, that shift instead comes from fits of ours to how tightly its structure is held, made on about 4,000 calculated states. With each face left out in turn, they miss those states' thermal part by 5% on average (about threefold in a rate at 250 °C). They're less sure in the most crowded states, and at a top that is no saddle. On a conductor's layer the same fits are used, and are less sure, since they were made on insulators. They're corrected there by half of their mean miss on the clean face, for that precursor or else for others. Every site is taken to cover 0.2 nm², to match the calculated one, to ignore its neighbours and to trap each molecule that strikes it while it's empty. Desorption follows from that by detailed balance. “At once” marks a constant over kT/h, about 10¹³ s⁻¹, where this theory fails and no spread is given. A reaction's rate is how fast an unreacted site is converted for good, if that were its only reaction. A product can fall back until its by-product leaves, or until a further step uses it up, which is assumed to take a second. Only the time that a site spends unreacted is counted, so a rate can exceed that step's. A layer's group that leaves as a molecule counts as lost only once it's in the gas. An H atom that splits off an arriving molecule on a metal is assumed not to return. The rate includes the wait for a molecule, so it can't exceed the collisions, and methods that all reach that limit may still differ on the barrier. Tunnelling, other conformers and a weakly bound molecule's free gliding are left out, so the spread isn't the whole error. These are single steps on an ideal face, and not rates of growth.", "celsius": [150, 250, 350], "pressures_Pa": {"precursor": 10, "inhibitor": 100, "co-reactant": 100}}, "surfaces": {"W(110)": {"is": "bare W(110)", "work_function_eV": {"r²SCAN+rVV10": 4.99}}, "SiOCH": {"is": "methylated amorphous SiO₂ (a model of SiOCH), with 2.8 Si–CH₃ and 1.4 OH per nm²", "note": "This is one patch of 1.5 nm² of one glass, whose sites differ from each other and from other patches'. It has strained small rings, and hollows about 5 Å deep. Its methyls are all on top, where a real low-k film also has them inside, and often pores.", "slab's_band_edges_from_the_vacuum_eV": {"r²SCAN+rVV10": {"highest_filled": -7.73, "lowest_empty": -1.43}, "HSE06-D3(BJ)": {"highest_filled": -8.57, "lowest_empty": -1.24}}}}, "precursor_on_the_clean_surfaces": {"W(110)": {"cell": "1.13 nm², 64 atoms before the gas, 3×3 k-points and 510 eV", "doubts": ["Some of these results are doubtful; see the notes after them."], "whole_molecule": {"shortest_distances_Å": {"its Ru to the face's W": 2.47, "its C to the face's W": 2.15}, "its_most_stretched_bond": "Ru–C, by 53%", "bader_charge_of_the_bound_molecule_e": -2.19, "binding_energy_eV": {"r²SCAN+rVV10": -4.36, "rev-vdW-DF2": -3.82, "optB88-vdW": -3.54, "spread": "0.82 eV (19%)"}, "vibrations": "calculated"}, "fastest_reaction_by_r²SCAN+rVV10_at_250_C": {"equation": "Ru(EtCp)₂ → C₁₄H₁₇Ru* + H*, by C–H scission", "doubts": ["Some of these results are doubtful; see the notes after them."], "sort": "scission of one of its C–H bonds", "lengths_at_its_top_Å": {"C–H, parting": 1.49}, "bader_charge_of_the_gas's_atoms_at_its_end_e": -2.66, "vibrations": "calculated", "log10_prefactor_per_second_at_250_C": 13.3, "notes_on_the_results": {"doubts": ["On its path the molecule comes near its periodic image, so the values include that contact."]}}, "log10_rate_of_the_fastest_reaction_per_site_per_second": {"r²SCAN+rVV10": [4.2, 4.1, 4.1], "rev-vdW-DF2": [4.2, 4.1, 4.1], "optB88-vdW": [4.2, 4.1, 4.1], "spread": [0.0, 0.0, 0.0]}, "other_reactions": [{"equation": "Ru(EtCp)₂ → Ru(EtCp)* + EtCp*", "doubts": ["Some of these results are doubtful; see the notes after them."], "notes_on_the_results": {"doubts": ["At 250 °C its product mostly falls back.", "One of its bonds parts where no saddle was located, so its saddle is that of another stage.", "On its path the molecule comes near its periodic image, so the values include that contact."]}}], "notes_on_the_results": {"doubts": ["The bound molecule comes within 2.7 Å of its periodic image, so its energy includes that contact.", "The bound molecule has a bond far longer than in the gas (Ru–C, by 53%), so it's only loosely called whole. Its binding, and the barriers that count from it, are those of a molecule that has already opened or partly come apart."]}}, "SiOCH": {"cell": "1.45 nm², 109 atoms before the gas, 1×1 k-points and 540 eV", "whole_molecule": {"shortest_distances_Å": {"its C to the face's H": 2.1}, "bader_charge_of_the_bound_molecule_e": 0.03, "binding_energy_eV": {"r²SCAN+rVV10": -0.84, "rev-vdW-DF2": -0.77, "optB88-vdW": -1.1, "HSE06-D3(BJ)": -0.97, "ωB97M-V": -0.9, "spread": "0.33 eV (39%)"}, "vibrations": "calculated", "desorption": {"log10_prefactor_per_second_at_250_C": 17.3, "log10_rate_constant_per_second": {"r²SCAN+rVV10": [8.6, 10.3, 11.4], "rev-vdW-DF2": [9.3, 10.9, 11.9], "optB88-vdW": [5.5, 7.8, 9.3], "HSE06-D3(BJ)": [7.0, 9.0, 10.3], "ωB97M-V": [7.8, 9.6, 10.8], "spread": [3.8, 3.1, 2.6]}}}, "fastest_reaction_by_r²SCAN+rVV10_at_250_C": {"equation": "O–H* + Ru(EtCp)₂ → O–Ru(EtCp)* + EtCpH", "doubts": ["Some of these results are doubtful; see the notes after them."], "sort": "exchange of its EtCp with the face's O–H", "lengths_at_its_top_Å": {"O–H, parting": 1.24, "H–C, forming": 1.35, "Ru–O, forming": 2.17}, "reaction_energy_with_the_by_product_in_the_gas_eV": {"r²SCAN+rVV10": 1.98, "rev-vdW-DF2": 1.89, "optB88-vdW": 1.57, "HSE06-D3(BJ)": 1.96, "ωB97M-V": 2.02, "spread": "0.45 eV (23%)"}, "desorption_barrier_of_the_by_product_eV": {"r²SCAN+rVV10": 1.73, "rev-vdW-DF2": 1.62, "optB88-vdW": 1.71, "HSE06-D3(BJ)": 1.57, "ωB97M-V": 1.57, "spread": "0.16 eV (9%)"}, "vibrations": "calculated", "log10_prefactor_per_second_at_250_C": 12.2, "notes_on_the_results": {"doubts": ["A stretch of its way has no located saddle, and a higher one may lie there."]}}, "log10_rate_of_the_fastest_reaction_per_site_per_second": {"r²SCAN+rVV10": [-18.6, -14.5, -11.5], "rev-vdW-DF2": [-17.8, -13.6, -10.9], "optB88-vdW": [-13.9, -10.6, -8.3], "HSE06-D3(BJ)": [-18.7, -14.3, -11.4], "ωB97M-V": [-19.5, -15.1, -12.5], "spread": [5.6, 4.5, 4.2]}}}, "inhibitor_on_the_clean_surfaces": {"W(110)": {"cell": "1.13 nm², 64 atoms before the gas, 3×3 k-points and 510 eV", "whole_molecule": {"shortest_distances_Å": {"its C to the face's W": 2.14}, "its_most_stretched_bond": "C–C, by 18%", "bader_charge_of_the_bound_molecule_e": -1.23, "binding_energy_eV": {"r²SCAN+rVV10": -5.03, "rev-vdW-DF2": -4.49, "optB88-vdW": -4.3, "spread": "0.73 eV (15%)"}, "vibrations": "calculated", "desorption": {"log10_prefactor_per_second_at_250_C": 19.1, "log10_rate_constant_per_second": {"r²SCAN+rVV10": [-40.7, -29.2, -21.5], "rev-vdW-DF2": [-34.2, -24.0, -17.1], "optB88-vdW": [-31.9, -22.2, -15.6], "spread": [8.8, 7.0, 5.9]}}}, "fastest_reaction_by_r²SCAN+rVV10_at_250_C": {"equation": "hexyne → C₆H₉* + H*, by C–H scission", "doubts": ["Some of these results are doubtful; see the notes after them."], "sort": "scission of one of its C–H bonds", "lengths_at_its_top_Å": {"C–H, parting": 1.64}, "bader_charge_of_the_gas's_atoms_at_its_end_e": -1.89, "barrier_eV": {"r²SCAN+rVV10": 0.53, "rev-vdW-DF2": 0.49, "optB88-vdW": 0.55, "spread": "0.06 eV (11%)"}, "top_eV": {"r²SCAN+rVV10": -4.5, "rev-vdW-DF2": -3.99, "optB88-vdW": -3.75, "spread": "0.75 eV (17%)"}, "reaction_energy_eV": {"r²SCAN+rVV10": -5.15, "rev-vdW-DF2": -4.57, "optB88-vdW": -4.35, "spread": "0.80 eV (16%)"}, "vibrations": "calculated", "log10_prefactor_per_second_at_250_C": 13.4, "notes_on_the_results": {"doubts": ["By r²SCAN+rVV10 at 250 °C its H could return within a second, so its rate holds only if that H is carried off.", "Its reaction energy is that of a lower form of the product, to which no way was calculated."]}}, "log10_rate_of_the_fastest_reaction_per_site_per_second": {"r²SCAN+rVV10": [5.5, 5.4, 5.4], "rev-vdW-DF2": [5.5, 5.4, 5.4], "optB88-vdW": [5.5, 5.4, 5.4], "spread": [0.0, 0.0, 0.0]}}}, "inhibitor_layers": {"W(110)": {"form": "a layer of C₆H₉ from hexyne, held by C–W bonds (hexyne → C₆H₉* + ½ H₂)", "molecules_in_the_cell": 5, "molecules_per_nm2": 3.4, "height_Å": 4.8, "bonds_to_the_face": {"C–W": {"for_each_molecule": 7.0, "mean_Å": 2.26}}, "share_of_the_face_hidden_from_above": 0.96, "widest_opening_from_above_Å": 1.0, "widest_opening_with_one_missing_Å": 3.5, "energy_of_adding_the_first_eV": {"r²SCAN+rVV10": -4.07, "rev-vdW-DF2": -3.72, "optB88-vdW": -3.58, "spread": "0.49 eV (12%)"}, "loss_by_H₂": {"equation": "C₆H₉* + H₂ → hexyne + H*", "doubts": ["Some of these results are doubtful; see the notes after them."], "top_eV": {"rev-vdW-DF2": 0.49, "optB88-vdW": 0.47}, "note": "In r²SCAN+rVV10 its top is crossed far faster than this, and the rate is set by the escape of what leaves.", "reaction_energy_with_the_by_product_adsorbed_eV": {"rev-vdW-DF2": -1.12, "optB88-vdW": -1.06}, "reaction_energy_with_the_by_product_in_the_gas_eV": {"r²SCAN+rVV10": 2.86, "rev-vdW-DF2": 2.62, "optB88-vdW": 2.58, "spread": "0.28 eV (10%)"}, "vibrations": "calculated", "log10_rate_per_molecule_per_second": {"rev-vdW-DF2": [-26.2, -17.3, -11.8], "optB88-vdW": [-24.6, -16.1, -11.3]}, "notes_on_the_results": {"doubts": ["Its path passes through a minimum at -1.36 eV in r²SCAN+rVV10, and its rate includes the wait there, with another state's vibrations standing in for that minimum's.", "A stretch of its way has no located saddle, and a higher one may lie there.", "Its saddle is very loose, or another motion's.", "The layer is crowded, in that its weakest molecule gains 1.1 eV less than a lone one in r²SCAN+rVV10. Any one molecule's loss can relieve that, so a fast loss may only thin the layer."]}}}, "SiOCH": {"no_layer": "No layer was built, since by r²SCAN+rVV10 the whole molecule leaves within a second even at 100 °C, and no reaction that was found would leave a lasting product within an hour at 1 kPa and up to 400 °C."}}, "precursor_on_a_full_layer": {"W(110)": {"cell": "1.48 nm², with 159 atoms in the slab and its layer, 2×2 k-points and a cutoff of 510 eV", "not_searched": ["No attack on the inhibitor was searched, since none of the usual sorts suits it and this precursor."], "whole_molecule": {"shortest_distances_Å": {"its H to an inhibitor's H": 2.18}, "height_of_its_Ru_above_the_undisturbed_layer's_highest_heavy_atom_Å": 3.2, "bader_charge_of_the_bound_molecule_e": 0.01, "binding_energy_eV": {"r²SCAN+rVV10": -0.75, "rev-vdW-DF2": -0.67, "optB88-vdW": -0.96, "spread": "0.29 eV (39%)"}, "vibrations": "estimated", "desorption": {"log10_prefactor_per_second_at_250_C": 18.2, "log10_rate_constant_per_second": {"r²SCAN+rVV10": [10.6, 12.1, 13.0], "rev-vdW-DF2": [11.5, 12.9, "at once"], "optB88-vdW": [8.1, 10.1, 11.4], "spread": [3.4, 2.8, null]}}}, "fastest_reaction_by_r²SCAN+rVV10_at_250_C": {"equation": "Ru(EtCp)₂ → C₁₄H₁₇Ru* + H*, by C–H scission", "doubts": ["Some of these results are doubtful; see the notes after them."], "sort": "scission of one of its C–H bonds", "lengths_at_its_top_Å": {"C–H, parting": 1.51}, "barrier_eV": {"r²SCAN+rVV10": 1.99, "rev-vdW-DF2": 2.09, "optB88-vdW": 2.24, "spread": "0.25 eV (13%)"}, "reaction_energy_eV": {"r²SCAN+rVV10": 0.64, "rev-vdW-DF2": 0.87, "optB88-vdW": 0.73, "spread": "0.23 eV (36%)"}, "vibrations": "estimated", "log10_prefactor_per_second_at_250_C": 12.6, "notes_on_the_results": {"doubts": ["By r²SCAN+rVV10 at 250 °C its H could return within a second, so its rate holds only if that H is carried off.", "Its saddle wasn't followed down to the reactants and the products."]}}, "log10_rate_of_the_fastest_reaction_per_site_per_second": {"r²SCAN+rVV10": [-14.4, -12.0, -10.3], "rev-vdW-DF2": [-16.6, -13.8, -11.8], "optB88-vdW": [-14.9, -12.4, -10.7], "spread": [2.2, 1.8, 1.5]}}}, "precursor_on_a_layer_with_one_molecule_missing": {"W(110)": {"cell": "1.48 nm², with 144 atoms in the slab and its layer, 2×2 k-points and a cutoff of 510 eV", "not_searched": ["No attack on the inhibitor was searched, since none of the usual sorts suits it and this precursor.", "The products of scission of its Ru–EtCp bond didn't keep their bonds as DFT relaxed them."], "whole_molecule": {"shortest_distances_Å": {"its H to an inhibitor's H": 2.21}, "height_of_its_Ru_above_the_undisturbed_layer's_highest_heavy_atom_Å": 1.8, "bader_charge_of_the_bound_molecule_e": -0.01, "binding_energy_eV": {"r²SCAN+rVV10": -0.89, "rev-vdW-DF2": -0.77, "optB88-vdW": -1.07, "spread": "0.30 eV (34%)"}, "vibrations": "estimated", "desorption": {"log10_prefactor_per_second_at_250_C": 18.2, "log10_rate_constant_per_second": {"r²SCAN+rVV10": [8.9, 10.7, 11.9], "rev-vdW-DF2": [10.4, 11.9, 12.9], "optB88-vdW": [6.9, 9.1, 10.5], "spread": [3.5, 2.8, 2.4]}}}, "fastest_reaction_by_r²SCAN+rVV10_at_250_C": {"equation": "Ru(EtCp)₂ → C₁₄H₁₇Ru* + H*, by C–H scission", "sort": "scission of one of its C–H bonds", "lengths_at_its_top_Å": {"C–H, parting": 1.6}, "barrier_eV": {"r²SCAN+rVV10": 1.09, "rev-vdW-DF2": 1.12, "optB88-vdW": 1.2, "spread": "0.11 eV (10%)"}, "top_eV": {"r²SCAN+rVV10": 0.2, "rev-vdW-DF2": 0.35, "optB88-vdW": 0.13, "spread": "0.22 eV (110%)"}, "reaction_energy_eV": {"r²SCAN+rVV10": -1.38, "rev-vdW-DF2": -1.04, "optB88-vdW": -1.14, "spread": "0.34 eV (25%)"}, "vibrations": "estimated", "log10_prefactor_per_second_at_250_C": 12.9}, "log10_rate_of_the_fastest_reaction_per_site_per_second": {"r²SCAN+rVV10": [-1.7, -1.6, -1.6], "rev-vdW-DF2": [-3.5, -3.2, -2.9], "optB88-vdW": [-0.9, -1.0, -1.1], "spread": [2.6, 2.2, 1.8]}}}, "comparison": {"about": "These are calculated steps on ideal slabs, and no forecast of whether or where a film grows, even where the methods agree. A rule that we built on such steps called 22 of 50 published cases of selective deposition rightly (44%), where always saying “no selectivity” gets 25. What follows comes from the same states as the rates above. The precursor's uptake is how often an empty site gains it for at least a second. Where the bound molecule stays that long, every collision is assumed to count, less any that a calculated saddle before that state turns back. Otherwise it's the collisions times the chance of its likeliest reaction that leaves its central atom there. It has a range where a product can fall back or carry that atom off, or where the whole molecule, if it ignored its neighbours, would fill most sites but leaves within a second, as the further step that uses that state up takes a second or no time. Where r²SCAN+rVV10 has a by-product leave within that second, its calculated exit is the further step, and gives no range. By our own criterion the inhibitor stays where a lone molecule takes the layer's form within 100 s at 100 Pa, and then can't return to the gas within a second. A form that loses an H to a metal, or an acidic one to a bare metallic nitride's N or a metal's adsorbed O (whose hop to the metal is assumed), stays instead unless it's over 0.2 eV uphill in free energy, with that H adsorbed or gone as H₂ at 0.1 Pa, and always where we lack the H's energy. The layer is then taken to be complete, unless heat removes one of its molecules, or takes one over the top of a scission on a metal (other than a β hydrogen's), within a second, which may only thin it, and the precursor then has no rate. Nor has it where a form that wouldn't last crosses such a top, or loses one of two fragments other than H, sooner than it returns to the gas. Otherwise, where no form stays the surface is taken to be clean, though a few molecules may still break there, and where only another form does, whose layer wasn't calculated, the precursor has no rate. A layer is full by our own cut-off on what a further molecule gains, and a missing molecule's site is as it was before the inhibitor came. Further bonds, cross-links and reactions of a molecule's leftover ligands are left out, and only a few sorts of loss were searched. A form that has given off a by-product is assumed not to return, though on a hydroxylated oxide it might, by taking a neighbouring OH's proton.", "the_inhibitor's_fate": {"W(110)": {"note": "These leave out its decomposition, which has no calculated rate.", "r²SCAN+rVV10": ["stays unless it decomposes", "stays unless it decomposes", "stays unless it decomposes"], "rev-vdW-DF2": ["stays unless it decomposes", "stays unless it decomposes", "stays unless it decomposes"], "optB88-vdW": ["stays unless it decomposes", "stays unless it decomposes", "stays unless it decomposes"]}, "SiOCH": {"r²SCAN+rVV10": ["reacts too slowly to stay", "reacts too slowly to stay", "reacts too slowly to stay"], "rev-vdW-DF2": ["reacts too slowly to stay", "reacts too slowly to stay", "reacts too slowly to stay"], "optB88-vdW": ["reacts too slowly to stay", "reacts too slowly to stay", "reacts too slowly to stay"], "HSE06-D3(BJ)": ["reacts too slowly to stay", "reacts too slowly to stay", "reacts too slowly to stay"], "ωB97M-V": ["reacts too slowly to stay", "reacts too slowly to stay", "reacts too slowly to stay"]}}, "log10_of_the_precursor's_uptake_on_W(110)_over_that_on_SiOCH": {"without the inhibitor": {"r²SCAN+rVV10": ["18.8 to 22.8", 18.6, 15.6], "rev-vdW-DF2": ["19.1 to 22.0", 17.8, 15.0], "optB88-vdW": ["14.4 to 18.1", 14.7, 12.4], "spread": [4.7, 3.9, 3.2]}}, "at_250_C": {"the inhibitor": "By r²SCAN+rVV10, on W(110) the inhibitor stays unless it decomposes, and on SiOCH it reacts too slowly to stay. On W(110) no rate is given for the layer's loss by heat.", "without the inhibitor": "By r²SCAN+rVV10, on W(110) the precursor binds by 4.4 eV and stays, and is assumed to be taken up at every collision, which is an upper limit, as any barrier on its way in is left out. On W(110) its bound state already has a bond far longer than in the gas, and so is partly reacted. On SiOCH the precursor is taken up by reacting (O–H* + Ru(EtCp)₂ → O–Ru(EtCp)* + EtCpH), at under 10^-10 s⁻¹. On SiOCH part of that reaction's way has no calculated top, so the rate may be too high. Its calculated uptake is at least tenfold faster on W(110) by all 3 methods."}}, "run_times": {"about": "Measured hours of all the calculations that this pair draws on, most of which other records share. A card is a GPU.", "programs": ["dft", "dft", "PET-MAD-S 1.6.0", "simple-dftd3 1.7"], "r²SCAN+rVV10": {"core_hours": 801.33, "card_hours": 0.04}, "rev-vdW-DF2": {"core_hours": 93.2}, "optB88-vdW": {"core_hours": 93.66}, "HSE06-D3(BJ)": {"core_hours": 0.17, "card_hours": 0.06}, "ωB97M-V": {"core_hours": 0.42, "card_hours": 0.14}, "searches, and other runs": {"core_hours": 328.09, "card_hours": 0.15}}}